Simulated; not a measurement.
{"formula": "C11H12O4", "space_group": "Cc", "property": "spin–orbit splittings at the band edges", "method": {"name": "r²SCAN with spin–orbit coupling", "program": "dft", "known_error": "In our tests on 11 semiconductors with no atom heavier than tellurium, r²SCAN's split-off energies were typically 5% under the measured ones (in Carrier and Wei, arXiv:cond-mat/0403409), while its gaps are usually too narrow, and its spin splittings have had only one test against measurement (Sakano et al., arXiv:1205.3005)."}, "notes": ["The bands, and so the gap, were made self-consistent with spin–orbit coupling, with no atom moved.", "Coordinates of k are in the reciprocal axes of the conventional cell.", "The remaining notes are on the crystal's structure and ground state.", "In a crystal of molecules, the gap in r²SCAN+rVV10 was typically 35 to 45% narrower than by G₀W₀ in our tests."], "values": {"r²SCAN_gap_without_the_coupling_eV": 3.75, "r²SCAN_gap_with_the_coupling_eV": 3.75, "valence_top_at": "zone-boundary point k = (0, 1, 0)", "conduction_bottom_at": "zone-boundary point k = (0, 1, 0)", "valence_spin_splitting_meV": 0, "valence_spin_splitting_coefficient_α_eV_Å": "under 0.05", "conduction_spin_splitting_meV": 0, "conduction_spin_splitting_coefficient_α_eV_Å": "under 0.05"}, "structure": {"cell": {"a": 5.337, "b": 18.243, "c": 9.433, "beta": 102.95}, "sites": [["C", "4a", 0, 0.0299, 0], ["C", "4a", 0.0053, 0.1039, 0.5825], ["C", "4a", 0.0212, 0.0491, 0.4602], ["C", "4a", 0.1006, 0.1462, 0.112], ["C", "4a", 0.1711, 0.0738, 0.0956], ["C", "4a", 0.194, 0.3707, 0.4372], ["C", "4a", 0.2186, 0.3814, 0.0576], ["C", "4a", 0.2668, 0.4382, 0.8466], ["C", "4a", 0.2671, 0.4434, 0.4239], ["C", "4a", 0.3652, 0.3259, 0.5339], ["C", "4a", 0.3782, 0.2227, 0.8744], ["H", "4a", 0.001, 0.2373, 0.3372], ["H", "4a", 0.0887, 0.082, 0.6904], ["H", "4a", 0.1078, 0.1543, 0.5688], ["H", "4a", 0.1181, 0.4244, 0.104], ["H", "4a", 0.1892, 0.0588, 0.4147], ["H", "4a", 0.1697, 0.3281, 0.0956], ["H", "4a", 0.1834, 0.2259, 0.808], ["H", "4a", 0.2823, 0.4227, 0.7374], ["H", "4a", 0.3527, 0.0521, 0.1549], ["H", "4a", 0.3189, 0.2691, 0.5491], ["H", "4a", 0.3951, 0.166, 0.2684], ["H", "4a", 0.3744, 0.2324, 0.9881], ["O", "4a", 0.1214, 0.4939, 0.3337], ["O", "4a", 0.1327, 0.3823, 0.9], ["O", "4a", 0.2593, 0.1935, 0.2028], ["O", "4a", 0.4639, 0.1499, 0.8554]], "relaxed_in": "r²SCAN+rVV10", "starting_structure": "a measured one from the Crystallography Open Database"}, "ground_state": {"method": "r²SCAN+rVV10", "program": "dft", "energy_above_hull_meV_per_atom": 227, "magnetic_order": "none"}, "notes_on_the_results": {"notes": ["Without the coupling, neither edge is a threefold level that lies clear of the other bands, so no split-off energy is given.", "Spins at the valence edge: the band's two branches lie within 1 meV of each other. Near the zone-boundary point k = (0, 1, 0) they have no splitting that is linear in k, or one with a coefficient under 0.05 eV Å.", "Spins at the conduction edge: the band's two branches lie within 1 meV of each other. Near the zone-boundary point k = (0, 1, 0) they have no splitting that is linear in k, or one with a coefficient under 0.05 eV Å.", "The remaining notes are on the crystal's structure and ground state.", "Its volume ends 5% smaller than in the measured structure from which it began. The calculation leaves out thermal and zero-point expansion."]}, "run_times": {"this_property": ["r²SCAN single point, 2 runs (54 atoms): 8 s (24 k-points) and 29 s (108 k-points) on 16 vCPUs (AMD EPYC).", "r²SCAN single point with band energies, 2 runs (54 atoms, 24 k-points): 11 s (bands at 15 k-points) and 32 s (bands at 70 k-points) on 16 vCPUs (AMD EPYC).", "r²SCAN+SOC single point with band energies (54 atoms, 24 k-points, with a search for the band edges over many further k-points): 75 s on 16 vCPUs (AMD EPYC).", "Together these used 41 vCPU-minutes."]}}